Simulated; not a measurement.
{"formula": "Ca3Zr2O7", "space_group": "Cmcm", "property": "vacancy", "of": {"defect": "O vacancy", "charge": 0}, "method": {"name": "r²SCAN supercell, relaxed in a fixed cell", "program": "dft", "known_error": "In 25 pure metals the vacancy's energy was 0.3 eV from the measured one on average and up to 1.1 eV off, and O's in twelve oxides 0.8 eV and up to 1.9; no alloy or metallic compound was checked, and of magnetic compounds only two oxides, whose O vacancies were 0.3 and 0.9 eV too high."}, "notes": ["Only the neutral defect was calculated, though in a crystal with a gap a charged one may cost less.", "An element's sites are numbered in the order in which the structure lists them.", "The remaining notes are on the crystal's structure and ground state.", "The gap in r²SCAN is typically 20 to 30% too narrow, by our tests."], "caution": "The crystal's structure or ground state is in some doubt; see the notes after the results.", "values": {"formation_energy_with_its_atom_put_in_its_element_eV": null, "element_as": null, "change_of_net_moment_muB": null}, "structure": {"cell": {"a": 19.847, "b": 5.753, "c": 5.738}, "sites": [["Ca", "4c", 0, 0.2217, 0.25], ["Ca", "8g", 0.1923, 0.2435, 0.25], ["Zr", "8g", 0.1014, 0.745, 0.25], ["O", "4c", 0, 0.6296, 0.25], ["O", "8e", 0.0763, 0, 0], ["O", "8e", 0.3726, 0, 0], ["O", "8g", 0.2008, 0.8529, 0.25]], "relaxed_in": "r²SCAN", "starting_structure": "a calculated one from the Materials Project"}, "ground_state": {"method": "r²SCAN", "program": "dft", "energy_above_hull_meV_per_atom": 61, "magnetic_order": "none"}, "notes_on_the_results": {"notes": ["Its energy isn't settled. The crystal itself has a lower form, into which the defect lets it relax. With the atom put back, the supercell of 96 atoms relaxes to 34 meV per atom under the crystal, or 3.22 eV in all. There O has moved furthest, by 0.46 Å, and to within 0.1 Å the space group is Cmc2_1. In a supercell of 96 atoms that repeats every 11.5 Å, the calculation gave 6.94 eV for the vacancy on O4, against O₂ molecules. The vacancy is set against the supercell relaxed without it, which lies 3.22 eV under the undistorted crystal. A lone vacancy's energy in this crystal may be very different, so nothing here counts as a value. A learned potential (PET-OMat) finds the crystal itself ready to distort, as DFT does, so DFT started from the undistorted crystal. Other minima weren't looked for, and one may be lower.", "The remaining notes are on the crystal's structure and ground state.", "Another structure of this formula, one built by analogy in space group Cmc2_1, lies 37 meV per atom below the crystal."]}, "run_times": {"this_property": ["The learned potential PET-OMat, relaxations of a supercell with a vacancy (95 atoms, 4 defect positions): 2.0 min on 16 vCPUs (AMD EPYC).", "r²SCAN relaxation in a fixed cell, 5 runs (4 k-points): from 80 s (95 atoms, 8 steps) to 3.5 min (95 atoms, 9 steps) on 4 vCPUs (Intel Xeon), summing to 12 min.", "r²SCAN single point, 8 runs: from 14 s (24 atoms, 16 k-points) to 5.0 min (95 atoms, 4 k-points, spin-polarised) on 4 vCPUs, summing to 17 min.", "r²SCAN single point, 4 runs: from 5 s (95 atoms, 16 k-points) to 5 s (95 atoms, 4 k-points, spin-polarised) on one H100 GPU, summing to 19 s.", "Together these used 2.5 vCPU-hours and 19 s of an H100.", "Its runs, timed or not, include those on the perfect crystal, but not any shared ones behind its element's energy."]}}